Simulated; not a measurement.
{"series": "Ions by the loss of OH from GeCl₃₋ₙ(OH)ₙ, in the gas", "what_changes": "the number of Cl ligands that OH replaces, n", "about": "These values are gathered from the members' own records, and the series may have further members that aren't given here. A pair of members is compared in the methods that have both. The methods disagree on it if two put it in opposite orders, each by more than any stated margin, and it's otherwise too close to tell if one is within that margin. Signs are counted likewise. A percentage is null where the mean size is within the margin. Agreement between methods doesn't show that they're right.", "quantities": [{"quantity": "the threshold at 0 K of dissociative attachment, with the electron on what is lost, in eV", "methods_and_checks": ["A threshold is the least energy that an electron has to bring for the parts at rest, with no barrier or resonance calculated, and a negative one means that the step gives out energy. Single points in PySCF, in a triple-zeta basis with diffuse functions (quadruple zeta for CCSD(T)), on ωB97X-D3(BJ) structures, with a shared spin–orbit shift and, unless the value is vertical, zero-point energy. A member may never have been made. Each ion has the lowest form that any start reached. Other isomers weren't searched for, and may lie lower. Thresholds of attachment aren't checked against measurements."], "members": [{"member": "e⁻ + GeCl2(OH) → GeCl2 + OH⁻", "ωB97M-V": 0.43, "PBE0-D3(BJ)": 0.61, "r²SCAN-D4": 0.69, "B2GP-PLYP-D3(BJ)": 0.47, "CCSD(T)": 0.44}, {"member": "e⁻ + GeCl(OH)2 → GeCl(OH) + OH⁻", "ωB97M-V": 0.3, "PBE0-D3(BJ)": 0.51, "r²SCAN-D4": 0.59, "B2GP-PLYP-D3(BJ)": 0.35, "CCSD(T)": 0.32}, {"member": "e⁻ + Ge(OH)3 → Ge(OH)2 + OH⁻", "ωB97M-V": 0.29, "PBE0-D3(BJ)": 0.5, "r²SCAN-D4": 0.56, "B2GP-PLYP-D3(BJ)": 0.33, "CCSD(T)": 0.3}], "agreement": {"margin": 0.05, "all methods": {"on_each_member's_sign": {"agree": 3, "disagree": 0}, "on_each_pair's_order": {"agree": 2, "disagree": 0, "too_close_to_tell": 1}}, "PBE0-D3(BJ) against ωB97M-V": {"on_each_member's_sign": {"agree": 3, "disagree": 0}, "on_each_pair's_order": {"agree": 2, "disagree": 0, "too_close_to_tell": 1}, "mean_difference": 0.2, "mean_absolute_difference_as_percent_of_the_mean_size": 58.8, "mean_absolute_difference_in_changes_between_members_as_percent_of_their_mean_size": 21.4}, "r²SCAN-D4 against ωB97M-V": {"on_each_member's_sign": {"agree": 3, "disagree": 0}, "on_each_pair's_order": {"agree": 2, "disagree": 0, "too_close_to_tell": 1}, "mean_difference": 0.273, "mean_absolute_difference_as_percent_of_the_mean_size": 80.4, "mean_absolute_difference_in_changes_between_members_as_percent_of_their_mean_size": 21.4}, "B2GP-PLYP-D3(BJ) against ωB97M-V": {"on_each_member's_sign": {"agree": 3, "disagree": 0}, "on_each_pair's_order": {"agree": 2, "disagree": 0, "too_close_to_tell": 1}, "mean_difference": 0.0433, "mean_absolute_difference_as_percent_of_the_mean_size": 12.7, "mean_absolute_difference_in_changes_between_members_as_percent_of_their_mean_size": 7.1}, "CCSD(T) against ωB97M-V": {"on_each_member's_sign": {"agree": 3, "disagree": 0}, "on_each_pair's_order": {"agree": 2, "disagree": 0, "too_close_to_tell": 1}, "mean_difference": 0.0133, "mean_absolute_difference_as_percent_of_the_mean_size": 3.9, "mean_absolute_difference_in_changes_between_members_as_percent_of_their_mean_size": 7.1}}}, {"quantity": "the threshold at 0 K of dissociative ionisation, in eV", "methods_and_checks": ["A threshold is the least energy that an electron has to bring for the parts at rest, with no barrier or resonance calculated, and a negative one means that the step gives out energy. Single points in PySCF, in a triple-zeta basis with diffuse functions (quadruple zeta for CCSD(T)), on ωB97X-D3(BJ) structures, with a shared spin–orbit shift and, unless the value is vertical, zero-point energy. A member may never have been made. Each ion has the lowest form that any start reached. Other isomers weren't searched for, and may lie lower. The check that follows covers only the members that are marked as within it. On 16 measured thresholds of dissociative ionisation (of halomethanes, three hydrides and three carbonyls), ωB97M-V is off by a mean of 0.25 eV (2.1%), which passes the limit of 3% that was set beforehand, as do its trends."], "members": [{"member": "e⁻ + GeCl2(OH) → GeCl2⁺ + OH + 2 e⁻", "ωB97M-V": 12.26, "PBE0-D3(BJ)": 12.22, "r²SCAN-D4": 12.29, "B2GP-PLYP-D3(BJ)": 12.29, "CCSD(T)": 12.38}, {"member": "e⁻ + GeCl(OH)2 → GeCl(OH)⁺ + OH + 2 e⁻", "ωB97M-V": 12.01, "PBE0-D3(BJ)": 11.97, "r²SCAN-D4": 12.03, "B2GP-PLYP-D3(BJ)": 12.04, "CCSD(T)": 12.14}, {"member": "e⁻ + Ge(OH)3 → Ge(OH)2⁺ + OH + 2 e⁻", "ωB97M-V": 11.71, "PBE0-D3(BJ)": 11.66, "r²SCAN-D4": 11.69, "B2GP-PLYP-D3(BJ)": 11.75, "CCSD(T)": 11.86}], "agreement": {"margin": 0.05, "all methods": {"on_each_member's_sign": {"agree": 3, "disagree": 0}, "on_each_pair's_order": {"agree": 3, "disagree": 0}}, "PBE0-D3(BJ) against ωB97M-V": {"on_each_member's_sign": {"agree": 3, "disagree": 0}, "on_each_pair's_order": {"agree": 3, "disagree": 0}, "mean_difference": -0.0433, "mean_absolute_difference_as_percent_of_the_mean_size": 0.4, "mean_absolute_difference_in_changes_between_members_as_percent_of_their_mean_size": 1.8}, "r²SCAN-D4 against ωB97M-V": {"on_each_member's_sign": {"agree": 3, "disagree": 0}, "on_each_pair's_order": {"agree": 3, "disagree": 0}, "mean_difference": 0.01, "mean_absolute_difference_as_percent_of_the_mean_size": 0.2, "mean_absolute_difference_in_changes_between_members_as_percent_of_their_mean_size": 9.1}, "B2GP-PLYP-D3(BJ) against ωB97M-V": {"on_each_member's_sign": {"agree": 3, "disagree": 0}, "on_each_pair's_order": {"agree": 3, "disagree": 0}, "mean_difference": 0.0333, "mean_absolute_difference_as_percent_of_the_mean_size": 0.3, "mean_absolute_difference_in_changes_between_members_as_percent_of_their_mean_size": 1.8}, "CCSD(T) against ωB97M-V": {"on_each_member's_sign": {"agree": 3, "disagree": 0}, "on_each_pair's_order": {"agree": 3, "disagree": 0}, "mean_difference": 0.133, "mean_absolute_difference_as_percent_of_the_mean_size": 1.1, "mean_absolute_difference_in_changes_between_members_as_percent_of_their_mean_size": 5.5}}}, {"quantity": "the threshold at 0 K of dissociative attachment, with the electron on what remains, in eV", "methods_and_checks": ["A threshold is the least energy that an electron has to bring for the parts at rest, with no barrier or resonance calculated, and a negative one means that the step gives out energy. Single points in PySCF, in a triple-zeta basis with diffuse functions (quadruple zeta for CCSD(T)), on ωB97X-D3(BJ) structures, with a shared spin–orbit shift and, unless the value is vertical, zero-point energy. A member may never have been made. Each ion has the lowest form that any start reached. Other isomers weren't searched for, and may lie lower. Thresholds of attachment aren't checked against measurements."], "members": [{"member": "e⁻ + GeCl2(OH) → GeCl2⁻ + OH", "ωB97M-V": 0.71, "PBE0-D3(BJ)": 0.71, "r²SCAN-D4": 0.78, "B2GP-PLYP-D3(BJ)": 0.79, "CCSD(T)": 0.79}, {"member": "e⁻ + GeCl(OH)2 → GeCl(OH)⁻ + OH", "ωB97M-V": 1.26, "PBE0-D3(BJ)": 1.27, "r²SCAN-D4": 1.34, "B2GP-PLYP-D3(BJ)": 1.34, "CCSD(T)": 1.34}, {"member": "e⁻ + Ge(OH)3 → Ge(OH)2⁻ + OH", "ωB97M-V": 1.95, "PBE0-D3(BJ)": 1.94, "r²SCAN-D4": 1.99, "B2GP-PLYP-D3(BJ)": 2.03, "CCSD(T)": 2.03}], "agreement": {"margin": 0.05, "all methods": {"on_each_member's_sign": {"agree": 3, "disagree": 0}, "on_each_pair's_order": {"agree": 3, "disagree": 0}}, "PBE0-D3(BJ) against ωB97M-V": {"on_each_member's_sign": {"agree": 3, "disagree": 0}, "on_each_pair's_order": {"agree": 3, "disagree": 0}, "mean_difference": 0.0, "mean_absolute_difference_as_percent_of_the_mean_size": 0.5, "mean_absolute_difference_in_changes_between_members_as_percent_of_their_mean_size": 1.6}, "r²SCAN-D4 against ωB97M-V": {"on_each_member's_sign": {"agree": 3, "disagree": 0}, "on_each_pair's_order": {"agree": 3, "disagree": 0}, "mean_difference": 0.0633, "mean_absolute_difference_as_percent_of_the_mean_size": 4.8, "mean_absolute_difference_in_changes_between_members_as_percent_of_their_mean_size": 3.2}, "B2GP-PLYP-D3(BJ) against ωB97M-V": {"on_each_member's_sign": {"agree": 3, "disagree": 0}, "on_each_pair's_order": {"agree": 3, "disagree": 0}, "mean_difference": 0.08, "mean_absolute_difference_as_percent_of_the_mean_size": 6.1, "mean_absolute_difference_in_changes_between_members_as_percent_of_their_mean_size": 0.0}, "CCSD(T) against ωB97M-V": {"on_each_member's_sign": {"agree": 3, "disagree": 0}, "on_each_pair's_order": {"agree": 3, "disagree": 0}, "mean_difference": 0.08, "mean_absolute_difference_as_percent_of_the_mean_size": 6.1, "mean_absolute_difference_in_changes_between_members_as_percent_of_their_mean_size": 0.0}}}]}